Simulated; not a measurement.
{"formula": "CuCo5Se8", "space_group": "F-43m", "property": "orbital make-up of the electronic states", "method": {"name": "r²SCAN, with Löwdin's projections of the states", "program": "our DFT code", "known_error": "In our tests on 61 crystals, our DFT code and VASP agreed within 0.05 eV on a centre and 1 point on a share nine times in ten, but another choice of orbitals often changes a share by 10 to 60% of itself, and typically moves a centre by 0.1 eV, or by 0.3 for an early metal's d and 0.7 for a metal's p."}, "notes": ["Our DFT code projects the states on free atoms' orbitals, made orthogonal by Löwdin's method, and our own script averages over energy, so counts and shares are approximate.", "A shell's centre is the mean energy of the middle 80% of its filled states, over all its element's atoms, and its marks are the means around their 10% and 90% points. Its count includes its share of the bonds, so a formally empty shell has one too.", "Energies are from the Fermi level, and states are counted down to −12 eV, or −17 for Se 4p. A shell may have gaps between its marks, so its centre is a mean and needn't be a level. Weight in a distant band can pull a mark far out, and the centre too.", "Densities of states are of both spins, and are converged to about 5%, except beside narrow peaks and in dips. Those at the Fermi level are averaged over about 0.1 eV, so beside a steep edge they take in its tail.", "The rest of the states lies in shells that aren't named, such as most elements' outer s, or in no orbital, as between the atoms. Most metals' empty p shells aren't projected on, so their neighbours' counts and shares take in part of that weight.", "These states are calculated without spin–orbit coupling, which would split Se 4p.", "The remaining notes are on the crystal's structure and ground state.", "Without a U, r²SCAN can turn an insulating sulfide or selenide with moments into a metal, as r²SCAN did GaV₄S₈ in our tests, though most such metals had no gap in HSE06 either.", "r²SCAN can give a metal moments that are too large, or that the real one lacks, and can choose the wrong order."], "caution": "The crystal's structure or ground state is in some doubt; see the notes after the results.", "structure": {"cell": {"a": 9.963}, "sites": [["Cu", "4a", 0, 0, 0], ["Co", "4c", 0.25, 0.25, 0.25], ["Co", "16e", 0.6259, 0.6259, 0.6259], ["Se", "16e", 0.3861, 0.3861, 0.3861], ["Se", "16e", 0.8627, 0.8627, 0.8627]], "relaxed_in": "r²SCAN", "starting_structure": "a calculated one, made by putting other elements into a structure from the Materials Project or the Crystallography Open Database and relaxing it with the learned potential PET-OMat"}, "values": {"filled_shells": {"Cu 3d": {"electrons_per_atom": 9.7, "centre_eV": -2.61, "lower_mark_eV": -4.1, "upper_mark_eV": -1.5}, "Co 3d": {"electrons_per_atom": 7.7, "centre_eV": -1.87, "lower_mark_eV": -4.1, "upper_mark_eV": -0.7}, "Se 4p": {"electrons_per_atom": 4.5, "centre_eV": -3.77, "lower_mark_eV": -6.0, "upper_mark_eV": -1.1}}, "states_at_the_fermi_level_per_eV_per_atom": 0.26, "mean_states_per_eV_per_atom_in_ranges_from_the_fermi_level": {"−1.5 to 0 eV": 1.25, "−0.3 to 0 eV": 0.48, "0 to 0.3 eV": 0.17, "0 to 1.5 eV": 0.43}, "shares_at_the_fermi_level_percent": {"Se 4p": 56, "Co 3d": 36, "Cu 3d": 5, "the rest": 3}, "states_at_the_fermi_level_per_eV_per_atom_of_its_element": {"Cu 3d": 0.17, "Co 3d": 0.26, "Se 4p": 0.25}}, "ground_state": {"method": "r²SCAN", "program": "our DFT code", "energy_above_hull_meV_per_atom": 0, "magnetic_order": "ferromagnetic"}, "notes_on_the_results": {"notes": ["Within 1.5 eV of the Fermi level the density of states, per eV and atom and averaged over about 0.1 eV, is highest (3.01) at −1.20 eV. It stays above half of that from −1.38 to −0.98 eV. Within 1.5 eV of the Fermi level it is lowest (0.15) at +0.25 eV.", "The remaining notes are on the crystal's structure and ground state.", "The Co ions lie on a symmetry axis and, by a rough count from the net moment, may have their d level partly filled. Uniform strains that split it led to no clearly lower state, but no run started from a Jahn–Teller distortion that alternates from ion to ion. So r²SCAN could have missed a gap that needs such a distortion, or an order of the orbitals or charges."]}, "run_times": {"this_property": ["Our DFT code, r²SCAN single point with density of states (14 atoms, 6×6×6 k-mesh, 12×12×12 k-mesh for the density of states, spin-polarised): 83 s on 16 vCPUs (AMD EPYC)."]}}